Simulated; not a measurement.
{"formula": "Ni3O(OH)4", "space_group": "P-3m1", "property": "effective masses", "method": {"name": "r²SCAN+U+rVV10 without spin–orbit coupling or phonons, as the bare bands' conductivity masses, averaged over each edge's carriers at 300 K", "program": "The DFT code and BoltzTraP2 26.3.1"}, "notes": ["A carrier's mass is the harmonic mean over directions.", "The distance to the next band is the least at one k-point, among the states within 0.1 eV of the edge.", "The moments are held in their order, which a real crystal may have lost at 300 K. Another order, even of nearly the same energy, can halve or double a heavy mass.", "Values are capped at 50 mₑ. A heavier mass is only rough, and the interpolation's noise can make it far too light.", "These masses can depend strongly on the U, and with the same U two codes differed by a quarter in one of our tests. Real carriers in such a crystal may hop as small polarons, which are left out.", "The remaining notes are on the crystal's structure and ground state.", "In our tests on oxides of divalent Mn or Ni, the gap in r²SCAN with a U was mostly too narrow, by up to 1.8 eV.", "r²SCAN+U+rVV10 can choose the wrong magnetic order, or give one to a crystal that really has none."], "caution": "Some of these results are doubtful; see the notes after them.", "structure": {"cell": {"a": 3.071, "c": 11.572}, "sites": [["Ni", "1a", 0, 0, 0], ["Ni", "2d", "1/3", "2/3", 0.3986], ["O", "1b", 0, 0, 0.5], ["O", "2d", "1/3", "2/3", 0.0892], ["O", "2d", "1/3", "2/3", 0.6896], ["H", "2d", "1/3", "2/3", 0.1723], ["H", "2d", "1/3", "2/3", 0.7729]], "relaxed_in": "r²SCAN+U+rVV10 (U = 2.4 eV on Ni)", "starting_structure": "a calculated one from the Open Quantum Materials Database"}, "values": {"electron_mass_mₑ": 0.4, "electron_masses_by_direction_mₑ": {"in the ab plane": 0.39, "along c": 0.42}, "electron_density_of_states_mass_mₑ": 0.39, "effective_density_of_conduction_states_at_300_K_per_cm3": 6.2e+18, "distance_to_the_next_conduction_band_of_its_spin_eV": 0.16, "hole_mass_mₑ": 3.0, "hole_masses_by_direction_mₑ": {"in the ab plane": 2.0, "along c": "over 50"}, "hole_density_of_states_mass_mₑ": 4.3, "effective_density_of_valence_states_at_300_K_per_cm3": 2.3e+20, "distance_to_the_next_valence_band_of_its_spin_eV": 0.0}, "ground_state": {"method": "r²SCAN+U+rVV10", "program": "dft", "energy_above_hull_meV_per_atom": 17, "magnetic_order": "antiferromagnetic", "kind_of_order_is_decided_in_this_method": false}, "notes_on_the_results": {"notes": ["Holes: 2.03 mₑ in the ab plane and over 2500 along c, with a harmonic mean of 3.04. Their density-of-states mass, with all bands and valleys, is 4.33 mₑ. Two bands of one spin meet at the edge, to within 5 meV.", "The magnetic cell is twice as large as the crystal's primitive cell. That folds the bands, so the next band can be the same one, brought from another wavevector.", "The remaining notes are on the crystal's structure and ground state.", "The magnetic order is undecided, since the lowest states are too close to rank with confidence.", "The gap depends on the order: in r²SCAN+U+rVV10 and on the same k-points, another state, with a net moment of 2.0 μB per formula unit, has a gap that is 0.07 eV narrower."], "on_the_method": {"known_error": "We have no test on magnets or on bands as narrow as its holes', whose masses depend strongly on the functional and the U, and whose real carriers often hop as small polarons."}}, "run_times": {"this_property": ["r²SCAN+U+rVV10 single point with band energies, 7 runs (24 atoms, 288 k-points, spin-polarised): from 8 s (bands at 48 k-points) to 72 s (bands at 320 k-points) on 16 vCPUs, summing to 3.5 min.", "BoltzTraP2, band interpolation and Boltzmann transport (24 atoms, 16 bands, 233 irreducible k-points): 35 s on 4 vCPUs (Intel Xeon).", "Together these used 58 vCPU-minutes."]}}